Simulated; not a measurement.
{"formula": "CsAcMo2O8", "space_group": "P-3m1", "property": "band gap", "method": {"name": "HSE06, without phonons or spin–orbit coupling, but for the values that name the coupling", "program": "dft"}, "notes": ["The change that spin–orbit coupling makes to the gap is from HSE06 made self-consistent with it."], "caution": "The crystal's structure or ground state is in some doubt; see the notes after the results.", "structure": {"cell": {"a": 6.225, "c": 8.456}, "sites": [["Cs", "1a", 0, 0, 0], ["Ac", "1b", 0, 0, 0.5], ["Mo", "2d", "1/3", "2/3", 0.2424], ["O", "2d", "1/3", "2/3", 0.0388], ["O", "6i", 0.1772, 0.8228, 0.3121]], "relaxed_in": "r²SCAN", "starting_structure": "a calculated one from the Alexandria database"}, "values": {"band_gap_eV": 5.81, "gap_type": "indirect", "valence_top_at": "M", "conduction_bottom_at": "Γ", "least_direct_gap_eV": 5.84, "least_direct_gap_at": "Γ", "band_gap_with_spin_orbit_eV": 5.76, "gap_type_with_spin_orbit": "direct, or nearly so", "least_direct_gap_with_spin_orbit_eV": 5.76}, "ground_state": {"method": "r²SCAN", "program": "dft", "energy_above_hull_meV_per_atom": 44, "band_gap_eV": 4.74, "band_gap_with_spin_orbit_eV": 4.7, "magnetic_order": "none"}, "notes_on_the_results": {"notes": ["The remaining notes are on the crystal's structure and ground state.", "The crystal lies 44 meV per atom above another structure of this formula, one built by analogy with a form of CsPrMo₂O₈, in space group Pccm."], "on_the_method": {"known_error": "In our tests on 35 oxides of early transition metals to which it gave over 4 eV, HSE06's gap was always wider than the measured one, mostly an edge of absorption, by 1.0 eV on average."}}, "run_times": {"this_property": ["HSE06 single point with band energies, 2 runs (12 atoms, 18 k-points): 9 s (bands at 1 k-point) and 13 s (bands at 2 k-points) on 16 vCPUs (AMD EPYC).", "HSE06+SOC single point with band energies (12 atoms, 18 k-points, bands at 1 k-point): 2.8 min on 32 vCPUs (Intel Xeon).", "Together these used 95 vCPU-minutes."]}}